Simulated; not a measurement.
{"formula": "As4S3", "space_group": "Pnma", "property": "the elastic constants, and the bulk, shear and Young's moduli", "method": {"name": "small strains, starting from the crystal as relaxed in AM05", "program": "VASP 6.6.1", "run_in": "AM05", "as_run": ["VASP strained the relaxed crystal, in AM05."], "in_general": "The cell is strained slightly along each independent direction, its atoms are relaxed, and the elastic constants are read from the stresses, in the ground state's own method and magnetic order. The moduli are Hill's means for a dense polycrystal at 0 K. They say how a perfect crystal gives at first, and nothing of when it yields or breaks. Our DFT code, VASP or ABINIT gives the forces and stresses, and our own scripts fit the constants to them. Outside our DFT code they also relax the atoms, and they correct VASP's stress for its cutoff.", "caveats": ["Another known form has the same space group, so a measurement may be of that."]}, "notes": ["VASP strained the relaxed crystal, in AM05."], "caution": "Some of these results are doubtful; see the notes after them.", "values": {"bulk_modulus_in_GPa": null, "shear_modulus_in_GPa": null, "Young's_modulus_in_GPa": null}, "structure": {"cell": {"a": 9.991, "b": 12.57, "c": 14.498}, "sites": [["As", "4c", 0.0141, 0.25, 0.1223], ["As", "4c", 0.1865, 0.25, 0.4702], ["As", "8d", 0.1403, 0.6507, 0.7746], ["S", "4c", 0.4031, 0.25, 0.509], ["S", "8d", 0.1912, 0.1159, 0.3685]], "relaxed_in": "AM05", "starting_structure": "a measured one from the Crystallography Open Database"}, "notes_on_the_results": {"notes": ["Stiffness: no result. A strained cell's calculation didn't finish."], "on_the_method": {"caveats": ["Its layers, chains or molecules are all but unbound in this functional, so its volume probably depends on where the relaxation stopped."]}}, "run_times": {"this_calculation": ["The learned potential PET-OMat, finite-difference Hessian to precondition DFT's relaxation, 4 runs (28 atoms): 16 to 17 s each on 4 vCPUs (AMD EPYC), summing to 65 s.", "VASP, AM05 relaxation in a fixed cell for the elastic constants, 3 runs (28 atoms, 12 k-points): from 3.3 h (6 steps) to 9.4 h (19 steps) on 32 vCPUs, summing to 16 h.", "VASP, AM05 relaxation in a fixed cell for the elastic constants, unfinished (28 atoms, 12 k-points): 10 h on 32 vCPUs (AMD EPYC).", "Together these used 831 vCPU-hours."]}}